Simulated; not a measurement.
{"formula": "Mg6SnO8", "space_group": "Fm-3m", "property": "point defect", "of": {"defect": "Al on Sn's site"}, "method": {"name": "r²SCAN supercell at one k-point, searched from several starting structures in PBEsol, relaxed in VASP, given its energies by single points in our DFT code, corrected for its size, and set against HSE06's band edges", "program": "VASP 6.6.1 for the supercells' structures, with our DFT code for their energies, our DFT code for the band edges and the permittivity, and pydefect 0.10.1 for the correction", "known_error": "Twenty-four acceptors' levels were 0.26 eV from measured ones on average, and mostly too deep, and localised holes were up to 0.8 eV too deep; formation energies were 0.5 eV off for Schottky and Frenkel pairs, nearly all in halides, and a like calculation of neutral oxygen vacancies was 0.8 eV off. All those tests but the oxygen vacancies' had VASP's energies for the supercells, and not our DFT code's. The cells weren't relaxed again in our DFT code, which would usually change the energies only slightly. A capture's relaxation and emission peak are more sensitive to that."}, "notes": ["Charges from +1 to −1 were calculated, in a supercell of 90 atoms whose images lie 10.5 Å apart. There, at one mean-value k-point, away from Γ, VASP relaxed eleven defect structures with PBEsol, and then, with r²SCAN, the best at each charge that the defect held. A relaxation stops, often at its first step in the second functional, once it is predicted to gain under 4 meV more in the first or 8 meV in the second, and that gain is counted. One that runs out of steps may have up to 50 meV left. The size correction (after Kumagai and Oba) uses a static permittivity of 9.7.", "The remaining notes are on the crystal's structure and ground state.", "The gap in r²SCAN is typically 20 to 30% too narrow, by our tests."], "caution": "Some of these results are doubtful; see the notes after them.", "structure": {"cell": {"a": 8.537}, "sites": [["Mg", "24d", 0, 0.25, 0.25], ["Sn", "4a", 0, 0, 0], ["O", "8c", 0.25, 0.25, 0.25], ["O", "24e", 0.2391, 0, 0]], "relaxed_in": "r²SCAN", "starting_structure": "a guess, made by putting other elements into a known structure and scaling its cell"}, "values": {"host_band_gap_eV": 5.57, "stable_charges": [0, -1], "further_charges_may_be_stable": true, "transition_levels": [{"charges": "0/-1", "above_valence_band_eV": 1.65, "below_conduction_band_eV": 3.92, "kind": "hole localised at the defect"}], "formation_energy_with_fermi_level_at_valence_band_top_eV": {"+1": null, "0": 0.75, "-1": 2.4}, "formation_energy_with_fermi_level_in_mid_gap_eV": -0.39, "growth_for_these_energies": {"favours_the_defect": "most", "chemical_potentials_from_elements_at_0_K_eV": {"Al": -6.77, "Sn": -3.48}, "in_equilibrium_with": ["the phases into which the crystal would decompose, in its place", "O₂ gas at 1000 K and 1 bar", "solid MgO from the Materials Project", "solid Mg₂SnO₄ from Alexandria", "solid MgAl₂O₄ from the Materials Project"]}, "unpaired_electrons": {"0": 1, "-1": 0}, "capture_of_a_carrier": {"charge_before": 0, "captures": "electron", "zero_phonon_line_eV": 3.92, "relaxation_energy_eV": 1.56, "mean_phonon_energy_meV": 62, "huang_rhys_factor": 25.3, "classical_barrier_to_nonradiative_capture_eV": 0.89, "emission_peak_if_radiative_eV": 2.36, "emission_width_at_300_K_eV": 0.8}}, "ground_state": {"method": "r²SCAN", "program": "our DFT code", "energy_above_hull_meV_per_atom": 64, "magnetic_order": "none"}, "notes_on_the_results": {"notes": ["The perfect crystal gains by a distortion that a defect or a carrier set off in another calculation, so it is probably unstable at 0 K, and these numbers are for the undistorted form.", "Aligned by the mean electrostatic potential, HSE06's valence-band top lies 0.78 eV below r²SCAN's, and its conduction-band bottom 0.13 eV above r²SCAN's, whose gap is 4.66 eV with the supercell's settings. These values leave out spin–orbit coupling, which hardly changes the ground state's gap. Unless it is said below, a deep level stays put while those edges move, so its depth changes by that edge's shift.", "The formation energies and levels are from single points in our DFT code with r²SCAN, at the same k-point, on the structures that VASP relaxed: the perfect cell's and the defect's at charges of +1, 0 and −1, and also as the trapped hole distorts it. The elements' energies are our DFT code's too, as the chemical potentials are. The structures, the spins, the orbitals that decide which states count and the relaxation that follows a capture are VASP's. So are r²SCAN's own gap and band edges above, and the energy by which the perfect crystal traps a carrier, which therefore compares only roughly with the energies here.", "At the level (0/−1) the hole is localised on a single O (one with 1 Al and 4 Mg neighbours). Its energy is taken from the orbital that it empties, in the distorted cell with that orbital filled, since r²SCAN would spread it out, and moves with the valence-band top from r²SCAN to HSE06. It isn't known whether the defect can turn positive, since no starting structure put a second hole into the first one's distortion.", "At a charge of −1, it has 6 O at 1.92 Å, where Sn had 6 O at 2.04 Å. At a charge of 0 the defect has the localised hole. 78% of its orbital is on one O. The O's bond to Al, of 1.92 Å, lengthens by 0.38 Å, and its 4 bonds to Mg, of 2.09 Å, lengthen by 0.08 Å. The O moves 0.24 Å relative to those neighbours.", "At a charge of +1 it or the atoms near it can rearrange, but the best such structure that was found didn't come out stable: it has 6 O at 1.80 to 1.92 Å, where Sn had 6 O at 2.04 Å, and lies 0.3 Å off the site, and two O have formed a bond of 1.58 Å.", "These energies put the crystal 64 meV per atom above its competing phases of other formulas, so it is taken as level with them, which narrows the chemical potentials' range or fixes them.", "At a charge of 0 the defect can capture an electron from the conduction-band bottom, which frees 3.92 eV. The atoms then move, by 1.7 amu^½ Å in mass-weighted distance, and give 1.56 eV to phonons, so the emission peaks at 2.36 eV. Of that relaxation, 0.43 eV is the correction for the cell's size, mostly for the ions' polarisation beyond it. The motion and its forces are only those within the cell. By the forces that set off that motion, the phonons' mean energy is 62 meV, and so the Huang–Rhys factor is 25. That makes the band 0.73 eV wide at half its height in the cold, and 0.80 eV at 300 K. The two states' parabolas cross 0.89 eV up, which is the classical barrier to capture without light. Any error in HSE06's gap passes into these energies. Stiff modes rule the phonons' mean energy, so the Huang–Rhys factor is a lower bound. In our tests in GaN, this method's emission peaks were 0.15 to 0.9 eV too low.", "By this method a hole also traps itself in the perfect crystal, by 0.51 eV, so no more than the rest of its depth binds it to the defect.", "O₂ is taken as no richer than at 1000 K and 1 bar, and all else is at 0 K. With the Fermi level less than 3.17 eV below the conduction-band bottom its energy is below zero, so it would form until it had pushed the Fermi level back. No growth is in equilibrium with so unstable a crystal. Its own atoms' chemical potentials are on average 0.06 eV higher than those that are used, and one element's may be many times that, which would shift the formation energies, but not the levels.", "Only the nearest neighbours are listed, so longer bonds may be left out. HSE06 often makes so wide a gap too narrow, by a few tenths of an eV or, in the widest, by over 2 eV, so levels may lie further from one edge or both than is given, and one just inside the true gap may be missed. The edges' error also passes into the formation energies of charged states, and of those with a shallow or localised carrier.", "With two or more holes, this defect may have a lower structure than the search found, since two O atoms can then bond, and not every pair was tried. So the values that this is likeliest to change aren't given, and the others are for the structures that were found."]}, "run_times": {"this_property": ["Our DFT code, HSE06 single point with band energies (15 atoms, 3×3×3 k-mesh, bands at 1 k-point): 12 s on 16 vCPUs (AMD EPYC).", "Our DFT code, r²SCAN single point with band energies (15 atoms, 5×5×5 k-mesh, bands at 4 k-points): 4 s on 4 vCPUs (AMD EPYC).", "Our DFT code, r²SCAN DFPT Γ-point phonons, permittivity and Born charges with their ground state (15 atoms, 4×4×4 k-mesh, further k-points of its own for the field's response): 16 s on 16 vCPUs (AMD EPYC).", "pydefect, finite-size charge corrections, 18 runs: 2 to 3 s each on 4 vCPUs (AMD EPYC), summing to 44 s.", "Our DFT code, r²SCAN single point, 5 runs (90 atoms, 1 k-point): from 15 s to 64 s (spin-polarised) on 4 vCPUs (Intel Xeon), summing to 3.0 min.", "Our DFT code, r²SCAN single point with band energies (15 atoms, 5×5×5 k-mesh, bands at 16 k-points): 12 s on 4 vCPUs (Intel Xeon).", "Its runs, timed or not, include those on the perfect crystal, and any on an element, but not those behind its hull of competing phases."]}}